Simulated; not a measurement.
{"formula": "CaPbHgCl6", "space_group": "P-31c", "property": "electric field gradients and quadrupole couplings", "method": {"name": "r²SCAN+rVV10", "program": "dft", "known_error": "These runs use's own PAW data, which differ from the ground state's."}, "notes": ["The gradients are for atoms at rest. Vzz is the tensor's principal value of largest size. A coupling is the size of eQVzz/h, for the isotope's tabulated quadrupole moment Q (Stone, IAEA, INDC(NDS)-0833, 2021).", "Spin–orbit coupling is left out, which can move the gradients at and beside Pb and Hg. In our tests it moved some heavy elements' by next to nothing, and Bi's in Bi₂Se₃ by over half.", "We haven't compared a gradient at Pb and Hg with measurement, so the known error doesn't cover it.", "The remaining notes are on the crystal's structure and ground state.", "Without spin–orbit coupling, the gap in r²SCAN+rVV10 of a halide of Tl or Pb is typically about 10% too narrow.", "With spin–orbit coupling a gap in r²SCAN+rVV10 is usually too narrow, so it needn't be nearer the real one than the gap without."], "caution": "Some of these results are doubtful; see the notes after them.", "structure": {"cell": {"a": 6.874, "c": 12.412}, "sites": [["Ca", "2c", "1/3", "2/3", 0.25], ["Pb", "2b", 0, 0, 0], ["Hg", "2d", "2/3", "1/3", 0.25], ["Cl", "12i", 0.0058, 0.3544, 0.6276]], "relaxed_in": "r²SCAN+rVV10", "starting_structure": "a calculated one from the Alexandria database"}, "values": {"sites": {"Ca": {"Vzz_1e21_V_per_m2": 0.32, "asymmetry": 0.0, "isotope": "43Ca", "quadrupole_coupling_size_MHz": 0.319, "highest_NQR_line_MHz": 0.068}, "Pb": {"Vzz_1e21_V_per_m2": 1.49, "asymmetry": 0.0}, "Hg": {"Vzz_1e21_V_per_m2": 0.58, "asymmetry": 0.0, "Vzz_axis": "along c", "isotope": "201Hg", "quadrupole_coupling_size_MHz": 5.43, "highest_NQR_line_MHz": 2.72}, "Cl": {"Vzz_1e21_V_per_m2": 9.15, "asymmetry": 0.82, "isotope": "35Cl", "quadrupole_coupling_size_MHz": 18.1, "highest_NQR_line_MHz": 10.0}}}, "ground_state": {"method": "r²SCAN+rVV10", "program": "dft", "energy_above_hull_meV_per_atom": 49, "magnetic_order": "none"}, "notes_on_the_results": {"notes": ["Where the asymmetry is near 1, Vzz's sign and axis say little."]}, "run_times": {"this_property": ["r²SCAN+rVV10 single point with electric field gradients (18 atoms, 75 k-points): 21 s on 4 vCPUs (Intel Xeon)."]}}